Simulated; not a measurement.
{"formula": "K4RuO4", "space_group": "I4/m", "property": "relaxed structure and formation energy", "method": {"name": "r²SCAN", "program": "dft", "known_error": "On oxides and halides in our tests, it missed measured formation enthalpies by 0.07 eV per atom and volumes by 1% on average. Its competing phases and elements may have used any of our builds. Put on one zero, their energies agreed within 0.13 meV per atom in nine of ten, but about one magnetic run in fifty ended in another state."}, "notes": ["A learned potential took the relaxation's first steps, and DFT finished it. No distortion of lower symmetry was looked for, except any that an order of spins or orbitals brings, so the crystal may be unstable against one.", "The hull is built from a list of measured and predicted phases of these elements, in the same method. Most of those were relaxed by a learned potential and then loosely by DFT, which in a few left the potential's cell as it was.", "In our tests the cohesive energies of 22 transition metals missed by 0.4 eV per atom on average, and a compound carries its elements' errors in proportion.", "The formation energy is relative to bcc K, hcp Ru and O₂ molecules.", "Our list of phases has no other structure of this formula, so none was compared.", "Its gap is called direct or indirect in the zone of the magnetic cell, which is twice as large as the crystal's primitive cell and folds its bands.", "The calculation leaves out spin–orbit coupling, which is strong on Ru, and can change or remove the moments, and with them the order and any gap.", "r²SCAN can choose the wrong magnetic order, or give one to a crystal that really has none."], "caution": "Some of these results are doubtful; see the notes after them.", "values": {"formation_energy_eV_per_atom": -1.416, "energy_above_hull_meV_per_atom": 0, "cohesive_energy_eV_per_atom": 3.76, "band_gap_eV": 0.84, "gap_is_direct": false, "least_direct_gap_eV": 0.85, "density_g_per_cm3": 3.28, "volume_Å3_per_atom": 18.08, "magnetic_order": "antiferromagnetic", "kind_of_order_is_decided_in_this_method": true, "net_moment_μB_per_formula_unit": 0.0, "dimensions_of_bonding": 3, "is_polar": false, "nearest_neighbours_Å": {"Ru–O": 1.9, "K–O": 2.56}, "neighbours": {"K": "5 O at 2.56 to 2.98 Å", "Ru": "4 O at 1.90 Å [RuO₄ square]", "O": "1 Ru at 1.90 Å and 5 K at 2.56 to 2.98 Å"}, "shortest_distances_of_other_pairs_Å": {"K–K": 3.4, "K–Ru": 3.55}, "lowest_mixture_of_other_formulas": [{"formula": "K3RuO3", "space_group": "Cmcm", "share_of_atoms": 0.518, "formation_energy_eV_per_atom": -1.359, "structure_is_from": "Alexandria"}, {"formula": "K4RuO5", "space_group": "P-1", "share_of_atoms": 0.37, "formation_energy_eV_per_atom": -1.508, "structure_is_by_analogy": true}, {"formula": "K2O", "space_group": "Fm-3m", "share_of_atoms": 0.111, "formation_energy_eV_per_atom": -1.167, "structure_is_from": "the Materials Project"}], "energy_above_that_mixture_meV_per_atom": -23}, "structure": {"cell": {"a": 7.771, "c": 5.388}, "sites": [["K", "8h", 0.2052, 0.4074, 0], ["Ru", "2a", 0, 0, 0], ["O", "8h", 0.0742, 0.7676, 0]], "relaxed_in": "r²SCAN", "before_relaxation": {"source": "a calculated one, made by putting other elements into a structure from the Materials Project or the Crystallography Open Database and relaxing it with the learned potential PET-OMat", "space_group": "I4/m", "cell": {"a": 8.044, "c": 5.374}, "sites": [["K", "8h", 0.2062, 0.3984, 0], ["Ru", "2a", 0, 0, 0], ["O", "8h", 0.0696, 0.7724, 0]]}}, "notes_on_the_results": {"notes": ["The relaxed crystal is itself among the listed phases, one from our own calculations.", "Without a U, the gap in r²SCAN of a compound with moments on an open d shell can be several times too narrow."]}, "run_times": {"relaxation_and_ground_state": ["r²SCAN single point, 7 runs: from 6 s (9 atoms, 108 k-points, light settings) to 25 s (9 atoms, 256 k-points, spin-polarised) on 4 vCPUs (Intel Xeon), summing to 1.7 min.", "r²SCAN single point, 3 runs (18 atoms, spin-polarised): from 6 s (80 k-points, light settings) to 23 s (128 k-points) on 16 vCPUs (Intel Xeon), summing to 42 s.", "r²SCAN relaxation (9 atoms, 108 k-points, spin-polarised, 5 steps): 8 s on 16 vCPUs (Intel Xeon).", "r²SCAN single point with band energies, 2 runs (18 atoms, 128 k-points, spin-polarised): 37 s (bands at 92 k-points) and 62 s (bands at 267 k-points) on 16 vCPUs (Intel Xeon).", "Together these used 47 vCPU-minutes."]}}